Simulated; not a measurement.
{"property": "core-level binding energies and their shifts (XPS)", "molecule": "BF3", "molecule_name": "boron trifluoride", "structure_from": "One conformer of a single free molecule, which r²SCAN+rVV10 in our DFT code relaxed from the learned potential OrbMol's. Some such vapours are largely dimers, and some of these compounds may never have been made.", "series": ["Core levels of compounds of B, as free molecules, changing the ligands", "Core levels of the compounds MF3, as free molecules, changing the central atom M"], "definition": "A binding energy is the energy that takes one electron out of that atom's core shell, with the other electrons relaxed and the nuclei held, as in the main line of an X-ray photoelectron spectrum (XPS). It counts from the vacuum level. A shift is this line less the other, so that a positive one is a higher binding energy. Its initial-state part is the change in the depth of the shell's Kohn–Sham level without a hole, and its final-state part is the rest, which is negative where the hole is better screened. Satellites, multiplets and vibrations are left out.", "method": "Plane-wave PAW DFT in VASP 6.6.1, in r²SCAN, HSE06, RPBE and PBEsol, all on that one structure, with a cutoff of 450 eV, real-space projectors, Gaussian smearing of 0.05 eV and a cube 13 Å wide, with the Coulomb kernel cut off. The PAW files are B and F. Each energy is the difference of two self-consistent total energies, with and without the hole (ΔSCF). The hole is spherical and has no spin, and the rest of the core is frozen. The runs have no spin. The electron leaves the molecule. With a hole the bands' fillings are held, with few or no empty bands, so VASP's warnings of too few bands and of their order are expected. The energy is minimised until a step gains under 3 meV, or for at most 40 steps (twice, if those still gain over 30), in PBEsol from the ground state's orbitals, and then in each other functional from the last one's. That aims at the state which grows out of the ground state, though where the hole pulls an empty level down, electrons can drift into it. Charges are Bader's, from critic2, and count the hole's own. They're only a rough guide to a shift, since a hole makes its atom's basin swell, and the border between two atoms of one element moves easily.", "scale": "The calculation gives only differences, so each functional is made to match one measured line of each element, which no shift depends on: B 1s at 199.98 eV in BCl3 gas (as given by Beach, 1985); F 1s at 694.31 eV in HF gas (as given by Beach, 1985).", "known_errors": "Our lab check was on free molecules. r²SCAN missed 90 measured shifts between two gases or two atoms of one by 0.14 eV on average, or 7% of their mean size (HSE06 by 0.16 eV, RPBE by 0.21 eV and PBEsol by 0.17 eV), and by 0.8 at most, and had the right sign in 86 of the 86 of 0.2 eV or more. That met our own marks. On the molecules by which we chose the PAW files, r²SCAN's shifts differed on average from those of all-electron PySCF, whose whole core relaxes, by 0.10 eV for B (3%; 5 molecules; 0.12 eV in the final-state part alone) and 0.03 eV for F (3%; 8 molecules; 0.01 eV in the final-state part alone). A line also depends on its structure: bonds 0.02 Å shorter moved one molecule's Hf 4f by 0.22 eV.", "second_code": "PySCF repeated the shifts on the same structures, also with a spherical hole that has no spin, but always in the line's own shell, and with the whole core relaxed. Its r²SCAN has all electrons, scalar relativity (X2C), and Dyall's triple-zeta basis, with its core functions on the hole's atom. That missed 84 of our check's measured shifts by 0.14 eV on average, or 7%, where VASP's r²SCAN missed them by 0.13. Its CCSD(T) correlates the valence of a Hartree–Fock state, in which our own script holds the hole as a fixed potential. It has no relativity, and def2-TZVP, which is uncontracted on the hole's atom. That missed 59 of our check's measured shifts by 0.07 eV on average, or 3%, where VASP's r²SCAN missed them by 0.10.", "lines": [{"line": "B 1s", "atom": "B1", "which_is": "B bonded to 3 F", "atoms_like_it_with_itself": 1, "bond_lengths_ang": {"F": [1.31, 1.31, 1.31]}, "binding_energy_eV": {"HSE06": 202.86, "RPBE": 202.77, "PBEsol": 202.75}, "shifts": [{"from": "free BCl3's B bonded to 3 Cl", "eV": {"HSE06": 2.88, "RPBE": 2.79, "PBEsol": 2.77}, "initial-state_part_in_r²SCAN_eV": 0.44, "final-state_part_in_r²SCAN_eV": 2.49}], "that_shift_in_PySCF": {"eV": {"r²SCAN": 2.73, "CCSD(T)": 2.96}}, "in_r²SCAN": {"bader_charge_without_and_with_the_hole_e": [2.45, 2.49]}}, {"line": "F 1s", "atom": "F2", "which_is": "F bonded to B", "atoms_like_it_with_itself": 3, "bond_lengths_ang": {"B": [1.31]}, "binding_energy_eV": {"r²SCAN": 694.81, "HSE06": 694.81, "RPBE": 694.62, "PBEsol": 694.79}, "shifts": [{"from": "free HF's F bonded to H", "eV": {"r²SCAN": 0.5, "HSE06": 0.5, "RPBE": 0.31, "PBEsol": 0.48}, "initial-state_part_in_r²SCAN_eV": 1.18, "final-state_part_in_r²SCAN_eV": -0.68}], "that_shift_in_PySCF": {"eV": {"r²SCAN": 0.48, "CCSD(T)": 0.58}}, "in_r²SCAN": {"bader_charge_without_and_with_the_hole_e": [-0.82, 0.03]}}], "agreement_of_the_functionals": {"shifts_whose_sign_they_agree_on": 2, "shifts_whose_sign_they_disagree_on": 0, "their_mean_span": "0.18 eV, or 10% of the shifts' mean size"}, "structure": {"about": "In Å. The atoms with lines are numbered.", "atoms": ["B1 0.00 0.00 0.00", "F2 -0.87 -0.02 0.98", "F -0.38 0.36 -1.20", "F 1.25 -0.34 0.22"]}, "run_times": ["a molecule's ground state and core hole in PySCF, in r²SCAN, 2 runs (4 atoms): 28 s each on 16 vCPUs (Intel Xeon).", "a molecule's ground state and core hole in PySCF, in CCSD(T), 2 runs (4 atoms): 45 to 66 s each on 16 vCPUs (AMD EPYC, Intel Xeon)."]}